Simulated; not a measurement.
{"formula": "BaTiO3", "space_group": "P4mm", "property": "point defect", "of": {"defect": "Eu on Ba's site"}, "method": {"name": "r²SCAN supercell at one k-point, searched from several starting structures in PBEsol, relaxed in VASP, given its energies by single points in our DFT code, corrected for its size, and set against HSE06's band edges", "program": "VASP 6.6.1 for the supercells' structures, with our DFT code for their energies, our DFT code for the band edges and the permittivity, and pydefect 0.10.1 for the correction", "known_error": "Levels of a 4f shell weren't checked against measurement, but in r²SCAN Eu's lay 1.1 and 2.9 eV nearer the valence band, in two crystals, than an empirical model of spectra puts them; formation energies were 0.5 eV off for Schottky and Frenkel pairs, nearly all in halides, and a like calculation of neutral oxygen vacancies was 0.8 eV off. All those tests but the oxygen vacancies' had VASP's energies for the supercells, and not our DFT code's. The cells weren't relaxed again in our DFT code, which would usually change the energies only slightly. A capture's relaxation and emission peak are more sensitive to that."}, "notes": ["Charges from +3 to −1 were calculated, in a supercell of 60 atoms whose images lie 9.8 Å apart. There, at one mean-value k-point, away from Γ, VASP relaxed 28 defect structures with PBEsol, and then, with r²SCAN, the best at each charge that the defect held. A relaxation stops, often at its first step in the second functional, once it is predicted to gain under 4 meV more in the first or 8 meV in the second, and that gain is counted. One that runs out of steps may have up to 50 meV left. The size correction (after Kumagai and Oba) uses a static permittivity taken as 21 to over 200 by axis. In our DFT code's perturbation theory with r²SCAN a polar vibration is imaginary, at 129i cm⁻¹, so the crystal has no static permittivity of its own, and that vibration is taken as real and very soft.", "Where Eu has a partly filled d or f shell, its levels are less sure, since r²SCAN misplaces such a shell. Spin–orbit coupling is left out, though it is strong in the f shell of Eu.", "The remaining notes are on the crystal's structure and ground state.", "The gap in r²SCAN is typically 20 to 30% too narrow, by our tests."], "caution": "Some of these results are doubtful; see the notes after them.", "values": {"host_band_gap_eV": 3.31, "stable_charges": [1, 0, -1], "transition_levels": [{"charges": "+1/0", "above_valence_band_eV": 2.12, "below_conduction_band_eV": 1.19}, {"charges": "0/-1", "above_valence_band_eV": 3.28, "below_conduction_band_eV": 0.03}], "formation_energy_with_fermi_level_at_valence_band_top_eV": {"+1": -1.93, "0": 0.19, "-1": 3.47}, "formation_energy_with_fermi_level_in_mid_gap_eV": -0.28, "growth_for_these_energies": {"favours_the_defect": "most", "chemical_potentials_from_elements_at_0_K_eV": {"Eu": -4.06, "Ba": -3.77}, "in_equilibrium_with": ["solid EuTiO₃ from the Materials Project"]}, "unpaired_electrons": {"+1": 6, "0": 7, "-1": 8}, "capture_of_a_carrier": {"charge_before": 0, "captures": "hole", "zero_phonon_line_eV": 2.12, "relaxation_energy_eV": null, "mean_phonon_energy_meV": null, "huang_rhys_factor": null, "classical_barrier_to_nonradiative_capture_eV": null, "emission_peak_if_radiative_eV": null, "emission_width_at_300_K_eV": null}}, "structure": {"cell": {"a": 3.972, "c": 4.113}, "sites": [["Ba", "1a", 0, 0, 0], ["Ti", "1b", 0.5, 0.5, 0.4819], ["O", "1b", 0.5, 0.5, 0.0391], ["O", "2c", 0.5, 0, 0.5222]], "relaxed_in": "r²SCAN", "starting_structure": "a measured one from the Crystallography Open Database"}, "ground_state": {"method": "r²SCAN", "program": "our DFT code", "energy_above_hull_meV_per_atom": 0, "magnetic_order": "none"}, "notes_on_the_results": {"notes": ["By its imaginary polar vibration the perfect crystal would distort at 0 K, and these numbers are for the undistorted form.", "Aligned by the mean electrostatic potential, HSE06's valence-band top lies 0.71 eV below r²SCAN's, and its conduction-band bottom 0.42 eV above r²SCAN's, whose gap is 2.18 eV with the supercell's settings. Unless it is said below, a deep level stays put while those edges move, so its depth changes by that edge's shift.", "The formation energies and levels are from single points in our DFT code with r²SCAN, at the same k-point, on the structures that VASP relaxed: the perfect cell's and the defect's at charges of +3, +1, 0 and −1. The elements' energies are our DFT code's too, as the chemical potentials are. The structures, the spins, the orbitals that decide which states count and the relaxation that follows a capture are VASP's. So are r²SCAN's own gap and band edges above, and the energy by which the perfect crystal traps a carrier, which therefore compares only roughly with the energies here. Any other structure's energy is VASP's, plus the two codes' difference at the nearest of those charges.", "With r²SCAN, VASP also ran the states that are stable or nearly so in a larger supercell, of 130 atoms whose images lie 12.6 Å apart, but at a charge of −1, a carrier that was held in the first cell didn't stay localised there. So they all keep the first cell's energies, of which that state's is less sure than usual.", "At a charge of +1, with six unpaired electrons and 95% of the atoms' spin on one Eu, it has 8 O at 2.40 to 2.78 Å, where Ba had 12 O at 2.79 to 2.93 Å (of which 4 O are now 3.19 to 3.22 Å away), and lies 0.4 Å off the site. At a charge of 0, with seven unpaired electrons and 94% of the atoms' spin on one Eu, it has 12 O at 2.56 to 3.10 Å, where Ba had 12 O at 2.79 to 2.93 Å. At a charge of −1, with eight unpaired electrons and 81% of the atoms' spin on one Eu, it has 12 O at 2.58 to 3.09 Å, where Ba had 12 O at 2.79 to 2.93 Å.", "At a charge of 0 the defect can capture a hole from the valence-band top, which frees 2.12 eV. The energy that the atoms then give to phonons is uncertain, since before they move the captured carrier may lie partly in a band, so it isn't given, and nor is what follows from it. Any error in HSE06's gap passes into these energies. Transitions within Eu's own d or f shells weren't calculated. The hole is taken from its band's edge, though by this method it first traps itself in this crystal, by perhaps 0.20 eV, which would lower the zero-phonon line by as much.", "These numbers aren't settled, and are only for information. With the Fermi level at the valence-band top, the formation energy came out at −0.29 eV at a charge of +3.", "O₂ is taken as no richer than at 1000 K and 1 bar, and all else is at 0 K. With the Fermi level less than 1.93 eV above the valence-band top its energy is below zero, so it would form until it had pushed the Fermi level back.", "The level (0/−1) lies inside r²SCAN's own conduction band, and would leave the gap if it moved with that edge to HSE06's. The level (0/−1) lies so near the conduction-band bottom that the charge −1 may not be stable. Each charge's spin was set by Hund's rule. Only the nearest neighbours are listed, so longer bonds may be left out. In such a compound of Ti, HSE06's gap may be too wide as well as too narrow, and the levels' depths err with it. The edges' error also passes into the formation energies of charged states, and of those with a shallow or localised carrier.", "Another form of this crystal is 2 meV per atom lower, so this one may be unstable to a distortion that this supercell can't hold."]}, "run_times": {"this_property": ["Our DFT code, r²SCAN single point, 6 runs: from 5 s (5 atoms, 128 k-points) to 1.7 min (60 atoms, 1 k-point, spin-polarised, charged cell) on 4 vCPUs, summing to 6.5 min.", "Our DFT code, HSE06 single point (5 atoms, 128 k-points): 11 s on 16 vCPUs (AMD EPYC).", "Our DFT code, r²SCAN single point with band energies (5 atoms, 250 k-points, bands at 4 k-points): 5 s on 4 vCPUs (AMD EPYC).", "Our DFT code, r²SCAN DFPT Γ-point phonons, permittivity and Born charges with their ground state (5 atoms, 250 k-points, further k-points of its own for the field's response): 31 s on 4 vCPUs (Intel Xeon).", "pydefect, finite-size charge corrections, 34 runs: 2 to 5 s each on 4 vCPUs, summing to 86 s.", "Its runs, timed or not, include those on the perfect crystal, and any on an element, but not those behind its hull of competing phases."]}}